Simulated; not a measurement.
{"formula": "TiIr3", "space_group": "Pm-3m", "property": "core-level shift in X-ray photoemission", "of": {"line": "Ir 4f", "reference": "iridium, in space group 225"}, "method": {"name": "r²SCAN without spin–orbit coupling, with a core electron lifted to the Fermi level on one atom in a supercell of 32 atoms, and the valence electrons relaxed (ΔSCF). Our own script subtracts the reference crystal's result", "program": "VASP 6.6.1", "known_error": "In our tests on 43 lines of metals it missed the measured shifts by 0.3 eV on average, and Pd's and Pt's in intermetallics were about 0.6 too high."}, "notes": ["A positive shift is a higher binding energy than the reference's. The initial-state part is from the level's depth in the ground state, and the screening part is positive where the hole is screened less well than in the reference. Satellites, vibrations and surfaces are left out.", "The level's depth is from the crystal's own cell, and the screening part from two runs of the supercell with the same settings, with the hole and without. There the hole's atom is a species of its own, and the others may have softer PAW files.", "The reference was calculated at its measured structure."], "caution": "The crystal's structure or ground state is in some doubt; see the notes after the results.", "structure": {"cell": {"a": 3.851}, "sites": [["Ti", "1a", 0, 0, 0], ["Ir", "3c", 0, 0.5, 0.5]], "relaxed_in": "r²SCAN", "starting_structure": "a measured one from the Crystallography Open Database"}, "values": {"binding_energy_from_the_fermi_level_eV": 60.14, "binding_energy_shift_eV": -0.66, "initial_state_part_eV": -0.77, "screening_part_eV": 0.1, "counted_from": "the Fermi level", "reference_counted_from": "the Fermi level"}, "ground_state": {"method": "r²SCAN", "program": "our DFT code", "energy_above_hull_meV_per_atom": 0, "magnetic_order": "none"}, "notes_on_the_results": {"notes": ["The remaining notes are on the crystal's structure and ground state.", "Learned potentials relaxed some other structures of this formula and put them higher, and DFT didn't calculate them, so one may still be lower."]}, "run_times": {"this_property": ["VASP, r²SCAN ground state with its core levels, 2 runs: 13 s (1 atom, 24×24×24 k-mesh) and 29 s (4 atoms, 3,456 k-points) on 16 vCPUs.", "VASP, r²SCAN ΔSCF core-level binding energy from a ground state and a core-hole run, 2 runs: 4.0 min (27 atoms, 4×4×4 k-mesh) and 8.2 min (32 atoms, 54 k-points) on 16 vCPUs.", "Together these used 3.4 vCPU-hours.", "Its runs, timed or not, include those on its reference."]}}